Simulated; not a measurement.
{"step": "H2* + Cl* → HCl* + H*", "face": "CoAl(110)", "about": "Part of a network of reactions for the thermal atomic layer deposition of CoAl on itself. The slab was cut from the crystal at rev-vdW-DF2's lattice (a = 2.839 Å), and is 6.2 Å thick, with its lowest 50% of atoms held and Al and Co outermost. It's the face that NiAl and RhAl have lowest in rev-vdW-DF2, and its surface energy is 5% above that of CoAl's own lowest, (210), at the middle of the film's range of chemical potentials. In rev-vdW-DF2's tests of this slab with Cl, CO and an adatom, a finer k-mesh than the energies' moved an energy of adsorption by up to 0.02 eV (0.8%), a wider cell (where the site was the same) by 0.006 eV (0.3%), and more held layers by 0.04 eV (1.9%), where the percentages are of those energies' mean size. The clean slab has no moment in rev-vdW-DF2, but r²SCAN+rVV10 has a magnetic state that is 41 meV an atom lower, which isn't used.", "method": "Plane-wave PAW DFT in our DFT code. rev-vdW-DF2 made the structures and vibrations, from starts that learned potentials proposed, and r²SCAN+rVV10, optB88-vdW and RPBE are single points on those structures. optB88-vdW is close kin to rev-vdW-DF2, so their agreement shows little, and RPBE has no dispersion, so it binds large fragments too weakly. A star marks what is adsorbed. Each fragment is alone in its cell on a clean face, where a film that grows is crowded and rough. Energies are electronic, with no zero-point energy unless they say so. The slab is Al32Co32, with its lowest 32 atoms held, in a cell of 0.91 nm² by 25 Å, with a dipole correction. Its k-mesh is 2×2 shifted for structures and 3×3 shifted for energies, which are extrapolated from a Gaussian smearing of 0.2 eV. Each energy had a search for lower electronic states. rev-vdW-DF2's also tested for a magnet, and the other methods have spin only where it found one. Wavenumbers are with the slab held still, so by the reduced mass the stretch of a bond to one of its atoms is too low, by up to about half where that atom is much the lighter. Reactants and products are each at their lowest found, and apart, from runs that aren't among those timed here. For a metal complex that any cycle doses, a whole silane, H2, O2, O3 and N2O, that is only among the forms in which it lands from the gas. Atoms count as bonded within 1.22 times the sum of their covalent radii plus 0.1 Å, and hollows of different stacking aren't told apart.", "search": "The learned potential PET-MAD began 36 scans and 80 guesses with the bonds half made, and refined the lowest. Another learned potential climbed from 32 copies of the lowest tops. DFT tried 1 of the lowest paths, and a lower one may exist. Moves between sites and conformers are taken to be faster than the step. One calculator jumped between all these structures, which is the likely cause of any warning on its trajectory's energy.", "known_errors": ["Against 15 barriers of small molecules on Ru, Rh, Ir and NiAl, derived from measurements (three are those of functionals that match molecular beams, one of them RPBE), the mean absolute error was 0.41 eV (46% of the mean size) in rev-vdW-DF2, 0.50 (55%) in r²SCAN+rVV10, 0.35 (39%) in optB88-vdW and 0.16 (18%) in RPBE. On average rev-vdW-DF2 put the 7 from the gas 0.56 eV (77%) too low, the 5 splittings on the surface 0.29 eV (31%) too low and the 3 recombinations 0.28 eV (22%) too high. In rev-vdW-DF2, 29 differences between them of over 0.2 eV (0.87 on average) were 58% off, and 86% had the right sign. So rev-vdW-DF2 missed our pass mark (0.2 eV and 25%, with differences under 50% off and 85% right in sign). RPBE met it. Trends between faces are barely tested. No measured case had a halogen, a precursor or a large ligand, or was on Mo or a silicide.", "A random 162 steps were searched again on PET-MAD alone, about three times as hard and from another seed. In rev-vdW-DF2 its top was over 0.1 eV lower (about 14% of a typical barrier) in 24, and that much higher in 11. Only 10 of the lower ones were converged saddles that lead to the products, and those were at most 0.5 eV lower.", "As a test of the program alone, VASP made r²SCAN+rVV10 single points on the same structures for 1099 steps of smaller fragments without spin. Its barriers differed from our DFT code's by a mean 0.004 eV (0.6% of their mean size), and by at most 0.03."], "outcome": "On the lowest proposed path DFT couldn't converge this step's saddle, so the barrier is only an estimate, which may be too high or too low. The top is no stationary point: DFT relaxed it with its reacting coordinates held where PET-MAD's path was highest, and with springs on any other bond within the adsorbate that was about to part. ", "reaction_energy_eV": {"rev-vdW-DF2": 0.59, "r²SCAN+rVV10": 0.64, "optB88-vdW": 0.64, "RPBE": 0.42, "range": "0.22 eV, 38% of their mean size (0.05 eV without RPBE)", "signs": "agree"}, "in_rev-vdW-DF2": {"apart": {"H2*": "no bond to the slab", "Cl*": "Cl to 1 Al and 2 Co", "HCl*": "no bond to the slab", "H*": "H to 2 Co"}, "at_the_top": {"bonds_to_the_slab_Å": {"H2–Co(s)": [1.72], "Cl3–Co(s)": [2.27]}, "own_bonds_Å": {"H1–Cl3": 1.61}, "bader_charge_e": -0.57, "bader_charges_e": {"H1": 0.21, "H2": -0.37, "Cl3": -0.41}, "work_function_eV": {"clean": 5.0, "with_it": 4.81}, "d_band_centre_of_the_bonded_atoms_when_clean_eV": -0.72, "largest_move_of_a_slab_atom_Å": 0.19, "wavenumbers_cm-1": "1337i 54 116 204 389 752 831 962 1123"}}, "run_times": ["a search for a fragment's poses with the learned potential PET-MAD (66 atoms): 167 s on 16 vCPUs (AMD EPYC).", "a search for a step's saddles with the learned potential PET-MAD (67 atoms): 3,160 s on 16 vCPUs (AMD EPYC).", "rev-vdW-DF2 search for a saddle and its ends in our DFT code, with the learned potential PET-MAD choosing the steps (67 atoms): 1,936 s on 16 vCPUs (AMD EPYC).", "rev-vdW-DF2 relaxation of a slab in our DFT code (64 atoms): 17 s on 16 vCPUs (AMD EPYC).", "rev-vdW-DF2 single point on a slab in our DFT code, with a search for lower electronic states, 3 runs (64 to 67 atoms): 11 to 284 s each on 16 vCPUs (AMD EPYC).", "r²SCAN+rVV10 single point on a slab in our DFT code, with a search for lower electronic states, 2 runs (64 to 67 atoms): 66 to 113 s each on 16 vCPUs (AMD EPYC).", "optB88-vdW single point on a slab in our DFT code, with a search for lower electronic states, 2 runs (64 to 67 atoms): 23 to 45 s each on 16 vCPUs (AMD EPYC).", "RPBE single point on a slab in our DFT code, with a search for lower electronic states, 2 runs (64 to 67 atoms): 18 to 22 s each on 16 vCPUs (AMD EPYC).", "searches for saddles and their ends with a learned potential, and not DFT (67 atoms): 23 s on one shared H100.", "rev-vdW-DF2 force constants of an adsorbate by finite differences in our DFT code (67 atoms): 116 s on 16 vCPUs (AMD EPYC)."]}